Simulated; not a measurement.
{"formula": "Ag3SnCl8", "space_group": "C222", "property": "Bader charges", "method": {"name": "r²SCAN+rVV10, with Bader's analysis of the density", "program": "our DFT code", "known_error": "In our tests on over 100 crystals, our DFT code's and VASP's mean charges of an element differed by 0.01 e in the median, and by about 0.3 e at most, in perchlorates, where our DFT code's match a calculation with all the electrons."}, "notes": ["Sites are numbered by element in the order of the structure's list, and are given only where an element's atoms differ by 0.05 e or more.", "A Bader charge is not an oxidation state: in a salt it's usually smaller, and in an alloy it also counts how the atoms share the space.", "Our own script averages the atoms' charges, and gives any maximum of the density on a bond between two like atoms of a non-metal or metalloid to those atoms.", "Electrons between the atoms, as in an electride, count as an atom's unless the density has a maximum there.", "The values leave out spin–orbit coupling.", "The remaining notes are on the crystal's structure and ground state.", "Without a U, r²SCAN+rVV10 can turn an insulating oxide or halide with moments into a metal.", "r²SCAN+rVV10 can give a metal moments that are too large, or that the real one lacks, and can choose the wrong order."], "values": {"mean_charges_e": {"Ag": 0.72, "Sn": 2.12, "Cl": -0.53}, "charges_of_unlike_sites_e": {"Ag1": 0.68, "Ag2": 0.73, "Cl1": -0.5, "Cl2": -0.53, "Cl3": -0.55}, "mean_basin_volumes_Å3": {"Ag": 18.1, "Sn": 12.5, "Cl": 28.3}}, "structure": {"cell": {"a": 7.055, "b": 11.012, "c": 7.614}, "sites": [["Ag", "2a", 0, 0, 0], ["Ag", "4k", 0.25, 0.25, 0.7632], ["Sn", "2d", 0, 0, 0.5], ["Cl", "4g", 0, 0.2352, 0], ["Cl", "4h", 0, 0.2259, 0.5], ["Cl", "8l", 0.25, -0.0026, 0.7218]], "relaxed_in": "r²SCAN+rVV10", "starting_structure": "a calculated one from the Alexandria database"}, "ground_state": {"method": "r²SCAN+rVV10", "program": "our DFT code", "energy_above_hull_meV_per_atom": 13, "magnetic_order": "ferromagnetic"}, "notes_on_the_results": {"notes": ["The remaining notes are on the crystal's structure and ground state.", "The ground state's Fermi level lies about 0.6 eV below a gap of about 1.2 eV, with 1 hole between them for every 12 atoms."]}, "run_times": {"this_property": ["Our DFT code, r²SCAN+rVV10 single point with Bader charges (12 atoms, 300 k-points, spin-polarised): 1.9 min on 16 vCPUs (Intel Xeon)."]}}